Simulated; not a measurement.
{"formula": "Na3NdTm2Te6", "space_group": "C2/m", "property": "relaxed structure and formation energy", "method": {"name": "r²SCAN+rVV10", "program": "our DFT code"}, "notes": ["A learned potential took the relaxation's first steps, and DFT finished it. No distortion of lower symmetry was looked for, except any that an order of spins or orbitals brings, so the crystal may be unstable against one.", "The values with spin–orbit coupling rest on a further run, with no atom moved. All the others leave it out. In our tests on six compounds, our DFT code and VASP differed by 0.01 eV per atom on average in the coupling's effect on the formation energy.", "The hull is built from a list of measured and predicted phases of these elements, in the same method. Most of those were relaxed by a learned potential and then loosely by DFT, which in a few left the potential's cell as it was.", "A label such as Na1 counts that element's sites, in the structure's order.", "The formation energy is relative to bcc Na, double hcp Nd, hcp Tm (taken without spin, though weak 5d moments would lower that metal by about 25 meV per atom in r²SCAN with 4f frozen) and trigonal Te.", "Our list of phases has no other structure of this formula, so none was compared.", "Nd and Tm are calculated as trivalent, with their 4f electrons held in the core, so those moments and levels are left out. Their PAW files are pslibrary's, regenerated with an added f projector that was set by agreement with VASP.", "Holding 4f in the core leaves false steps in formation energy from one lanthanide to the next. The energy above the hull mostly cancels these steps. A frozen 4f shell overstates the lanthanides' contraction. In our r²SCAN tests against measured cells, insulators' volumes were typically 2% too large with Pr or Nd and 1 to 2% too small with Dy to Tm, against 0.5% too large with Y, La or Lu. Tm's empty 4f level may really lie below the conduction band, and narrow the gap.", "The gap in r²SCAN+rVV10 is typically 20 to 30% too narrow, by our tests.", "With spin–orbit coupling a gap in r²SCAN+rVV10 is usually too narrow, so it needn't be nearer the real one than the gap without.", "Its values with spin–orbit coupling are our DFT code's without it, plus the changes that VASP finds in r²SCAN, since our DFT code can't add it with our PAW files that hold 4f electrons in the core."], "values": {"formation_energy_eV_per_atom": -1.552, "energy_above_hull_meV_per_atom": 4, "band_gap_eV": 1.45, "gap_is_direct": false, "least_direct_gap_eV": 2.06, "density_g_per_cm3": 5.85, "volume_Å3_per_atom": 31.13, "magnetic_order_without_4f_moments": "none", "formation_energy_with_spin_orbit_eV_per_atom": -1.538, "band_gap_with_spin_orbit_eV": 1.14, "least_direct_gap_with_spin_orbit_eV": 1.92, "dimensions_of_bonding": 3, "is_polar": false, "nearest_neighbours_Å": {"Tm–Te": 3.05, "Na–Te": 3.15, "Nd–Te": 3.15}, "neighbours": {"Na1": "6 Te (2 at 3.15 and 4 at 3.24 Å) [NaTe₆ octahedron, angles 85 to 95°]", "Na2": "6 Te (2 at 3.18, 2 at 3.21 and 2 at 3.25 Å) [NaTe₆ octahedron, angles 85 to 96°]", "Nd": "6 Te at 3.15 Å [NdTe₆ octahedron]", "Tm": "6 Te at 3.05 Å [TmTe₆ octahedron]", "Te1": "2 Tm at 3.05 Å, 3 Na (1 at 3.15 and 2 at 3.21 Å) and 1 Nd at 3.15 Å", "Te2": "2 Tm at 3.05 Å, 1 Nd at 3.15 Å and 3 Na (1 at 3.18, 1 at 3.24 and 1 at 3.25 Å)"}, "lowest_mixture_of_other_formulas": [{"formula": "NaTmTe2", "space_group": "R-3m", "share_of_atoms": 0.667, "formation_energy_eV_per_atom": -1.544, "structure_is_by_analogy": true}, {"formula": "NaNdTe2", "space_group": "R-3m", "share_of_atoms": 0.333, "formation_energy_eV_per_atom": -1.579, "structure_is_by_analogy": true}], "energy_above_that_mixture_meV_per_atom": 4}, "structure": {"cell": {"a": 7.621, "b": 13.204, "c": 7.849, "beta": 108.92}, "sites": [["Na", "2a", 0, 0, 0], ["Na", "4g", 0, 0.3372, 0], ["Nd", "2d", 0, 0.5, 0.5], ["Tm", "4h", 0, 0.1673, 0.5], ["Te", "4i", 0.2341, 0, 0.7351], ["Te", "8j", 0.2509, 0.328, 0.7358]], "relaxed_in": "r²SCAN+rVV10", "before_relaxation": {"source": "a calculated one from the Alexandria database", "space_group": "C2/m", "cell": {"a": 7.691, "b": 13.323, "c": 7.992, "beta": 108.76}, "sites": [["Na", "2a", 0, 0, 0], ["Na", "4g", 0, 0.3367, 0], ["Nd", "2d", 0, 0.5, 0.5], ["Tm", "4h", 0, 0.1672, 0.5], ["Te", "4i", 0.2335, 0, 0.732], ["Te", "8j", 0.2496, 0.3282, 0.7324]]}}, "notes_on_the_results": {"notes": ["Through its 6 Te, each Na shares edges with 6 Na, 2 Nd and 4 Tm, and corners with 2 Nd and 4 Tm. Through its 6 Te, Nd shares edges with 6 Na and 6 Tm, and corners with 6 Na. Through its 6 Te, Tm shares edges with 6 Na, 3 Nd and 3 Tm, and corners with 6 Na.", "No moments survive from a start with parallel spins.", "The band gap is indirect, from Γ to the zone-boundary point k = (0.5, 0.5, −0.5). The least direct gap lies at a point near k = (0, 0.8, 0.01). Here k is in the reciprocal axes of the conventional cell.", "In VASP's r²SCAN, the gap with spin–orbit coupling is 1.17 eV, against 1.47 eV without it. Its band edges weren't searched for again with spin–orbit coupling, so its gap with that may be too wide."], "on_the_method": {"known_error": "On compounds with a large volume per atom in our tests, it missed measured formation enthalpies by 0.06 eV per atom and volumes by 1.7% on average. Its competing phases and elements may have used any of our builds. Put on one zero, their energies agreed within 0.13 meV per atom in nine of ten, but about one magnetic run in fifty ended in another state."}}, "run_times": {"relaxation_and_ground_state": ["The learned potential PET-OMat, first guess at the structure, which DFT may not use (12 atoms): 10 s on 4 vCPUs (Intel Xeon).", "Our DFT code, r²SCAN+rVV10 single point (12 atoms, 3×3×3 k-mesh, spin-polarised): 11 s on 4 vCPUs (AMD EPYC).", "Our DFT code, r²SCAN+rVV10 single point (12 atoms, 108 k-points): 15 s on 16 vCPUs (Intel Xeon).", "Our DFT code, r²SCAN+rVV10 relaxation (12 atoms, 3×3×3 k-mesh, 5 steps): 8 s on 16 vCPUs (Intel Xeon).", "Our DFT code, r²SCAN+rVV10 single point with band energies, 3 runs (12 atoms, 3×3×3 k-mesh): from 9 s (bands at 69 k-points) to 9 s (bands at 30 k-points) on 16 vCPUs (Intel Xeon), summing to 27 s."]}}